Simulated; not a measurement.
{"series": "Exchange of X in MoO2X2 with SiH4, giving the hydride and SiH3–X, in the gas", "what_changes": "the ligand X", "about": "These values are gathered from the members' own records, and the series may have further members that aren't given here. A pair of members is compared in the methods that have both. The methods disagree on it if two put it in opposite orders, each by more than any stated margin, and it's otherwise too close to tell if one is within that margin. Signs are counted likewise. A percentage is null where the mean size is within the margin. Agreement between methods doesn't show that they're right.", "quantities": [{"quantity": "the reaction's enthalpy at 298 K, in kJ/mol", "methods_and_checks": ["Single points, in Gaussian bases, on PBE0-D3(BJ) structures, with shared vibrational and spin–orbit terms. CCSD(T) is in a triple-zeta basis, with MP2's correction to quadruple zeta. A member may never have been made. The check that follows covers only the members that are marked as within it. On 30 measured exchange enthalpies (nearly all the mean, per ligand, of replacing all of a centre's halides, methyls or hydrides with HF or water), ωB97M-V is off by a mean of 5 kJ/mol (11%), and passes the marks that were set beforehand."], "members": [{"member": "MoO2F2 (X = F)", "ωB97M-V": 3.7, "PBE0-D3(BJ)": 13.3, "r²SCAN-D4": 22.1, "ωB97M(2)": 6.8, "CCSD(T)": -5.9}, {"member": "MoO2Cl2 (X = Cl)", "ωB97M-V": 38.8, "PBE0-D3(BJ)": 48.8, "r²SCAN-D4": 58.0, "ωB97M(2)": 50.6, "CCSD(T)": 43.0}, {"member": "MoO2Br2 (X = Br)", "ωB97M-V": 47.0, "PBE0-D3(BJ)": 57.1, "r²SCAN-D4": 66.5, "ωB97M(2)": 62.3, "CCSD(T)": 55.1}, {"member": "MoO2I2 (X = I)", "ωB97M-V": 54.4, "PBE0-D3(BJ)": 64.3, "r²SCAN-D4": 73.2, "ωB97M(2)": 74.4, "CCSD(T)": 66.9}], "agreement": {"margin": 4.0, "all methods": {"on_each_member's_sign": {"agree": 3, "disagree": 1}, "on_each_pair's_order": {"agree": 6, "disagree": 0}}, "PBE0-D3(BJ) against ωB97M-V": {"on_each_member's_sign": {"agree": 3, "disagree": 0, "too_close_to_tell": 1}, "on_each_pair's_order": {"agree": 6, "disagree": 0}, "mean_difference": 9.9, "mean_absolute_difference_as_percent_of_the_mean_size": 27.5, "mean_absolute_difference_in_changes_between_members_as_percent_of_their_mean_size": 1.0}, "r²SCAN-D4 against ωB97M-V": {"on_each_member's_sign": {"agree": 3, "disagree": 0, "too_close_to_tell": 1}, "on_each_pair's_order": {"agree": 6, "disagree": 0}, "mean_difference": 19.0, "mean_absolute_difference_as_percent_of_the_mean_size": 52.7, "mean_absolute_difference_in_changes_between_members_as_percent_of_their_mean_size": 2.3}, "ωB97M(2) against ωB97M-V": {"on_each_member's_sign": {"agree": 3, "disagree": 0, "too_close_to_tell": 1}, "on_each_pair's_order": {"agree": 6, "disagree": 0}, "mean_difference": 12.6, "mean_absolute_difference_as_percent_of_the_mean_size": 34.9, "mean_absolute_difference_in_changes_between_members_as_percent_of_their_mean_size": 33.8}, "CCSD(T) against ωB97M-V": {"on_each_member's_sign": {"agree": 3, "disagree": 0, "too_close_to_tell": 1}, "on_each_pair's_order": {"agree": 6, "disagree": 0}, "mean_difference": 3.8, "mean_absolute_difference_as_percent_of_the_mean_size": 23.9, "mean_absolute_difference_in_changes_between_members_as_percent_of_their_mean_size": 43.8}}}, {"quantity": "the saddle point's enthalpy over the separate reactants at 298 K, in kJ/mol", "methods_and_checks": ["Single points, in Gaussian bases, on PBE0-D3(BJ) structures, with shared vibrational and spin–orbit terms. CCSD(T) is in a triple-zeta basis, with MP2's correction to quadruple zeta. A member may never have been made. The check that follows covers only the members that are marked as within it. A check on 9 measured activation energies (of β-hydride elimination from alkyls of B, Al and Ga, and of the decay of SiH4, Si2H6 and GeH4) missed its marks, as only 5 gave a saddle in PBE0. With ωB97M-V added for such saddles, 9 of the same cases give one, and ωB97M-V is off by a mean of 10 kJ/mol (6.3%), and most on Si2H6, whose saddle lies under its products. Its changes between like molecules are 83% off, and too few are clear for a verdict. Any complex of the two reactants isn't calculated here. Where a Lewis acid meets a base such as NH3 or H2O, the barrier from their complex can be higher by 100 kJ/mol or more."], "members": [{"member": "MoO2F2 (X = F)", "ωB97M-V": 67.1, "PBE0-D3(BJ)": 64.6, "r²SCAN-D4": 65.8, "ωB97M(2)": 64.5, "CCSD(T)": 60.4}, {"member": "MoO2Cl2 (X = Cl)", "ωB97M-V": 106.9, "PBE0-D3(BJ)": 97.5, "r²SCAN-D4": 104.2, "ωB97M(2)": 107.7, "CCSD(T)": 105.0}, {"member": "MoO2Br2 (X = Br)", "ωB97M-V": 109.9, "PBE0-D3(BJ)": 98.8, "r²SCAN-D4": 106.9, "ωB97M(2)": 112.1, "CCSD(T)": 108.3}, {"member": "MoO2I2 (X = I)", "ωB97M-V": 112.9, "PBE0-D3(BJ)": 100.2, "r²SCAN-D4": 110.5, "ωB97M(2)": 118.4, "CCSD(T)": 113.5}], "agreement": {"margin": 4.0, "all methods": {"on_each_member's_sign": {"agree": 4, "disagree": 0}, "on_each_pair's_order": {"agree": 3, "disagree": 0, "too_close_to_tell": 3}}, "PBE0-D3(BJ) against ωB97M-V": {"on_each_member's_sign": {"agree": 4, "disagree": 0}, "on_each_pair's_order": {"agree": 3, "disagree": 0, "too_close_to_tell": 3}, "mean_difference": -8.93, "mean_absolute_difference_as_percent_of_the_mean_size": 9.0, "mean_absolute_difference_in_changes_between_members_as_percent_of_their_mean_size": 23.0}, "r²SCAN-D4 against ωB97M-V": {"on_each_member's_sign": {"agree": 4, "disagree": 0}, "on_each_pair's_order": {"agree": 4, "disagree": 0, "too_close_to_tell": 2}, "mean_difference": -2.35, "mean_absolute_difference_as_percent_of_the_mean_size": 2.4, "mean_absolute_difference_in_changes_between_members_as_percent_of_their_mean_size": 3.8}, "ωB97M(2) against ωB97M-V": {"on_each_member's_sign": {"agree": 4, "disagree": 0}, "on_each_pair's_order": {"agree": 4, "disagree": 0, "too_close_to_tell": 2}, "mean_difference": 1.47, "mean_absolute_difference_as_percent_of_the_mean_size": 2.8, "mean_absolute_difference_in_changes_between_members_as_percent_of_their_mean_size": 18.3}, "CCSD(T) against ωB97M-V": {"on_each_member's_sign": {"agree": 4, "disagree": 0}, "on_each_pair's_order": {"agree": 4, "disagree": 0, "too_close_to_tell": 2}, "mean_difference": -2.4, "mean_absolute_difference_as_percent_of_the_mean_size": 2.7, "mean_absolute_difference_in_changes_between_members_as_percent_of_their_mean_size": 15.8}}}]}